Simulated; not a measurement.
{"formula": "La2AuP2O", "space_group": "C2/m", "property": "electric field gradients and quadrupole couplings", "method": {"name": "r²SCAN", "program": "dft", "known_error": "These runs use's own PAW data, which differ from the ground state's."}, "notes": ["The gradients are for atoms at rest. Vzz is the tensor's principal value of largest size. A coupling is the size of eQVzz/h, for the isotope's tabulated quadrupole moment Q (Stone, IAEA, INDC(NDS)-0833, 2021). A site's number counts its element's sites in the structure's order.", "Spin–orbit coupling is left out, which can move the gradients at and beside Au. In our tests it moved some heavy elements' by next to nothing, and Bi's in Bi₂Se₃ by over half."], "caution": "The crystal's structure or ground state is in some doubt; see the notes after the results.", "values": {"sites": {"La1": {"Vzz_1e21_V_per_m2": 10.5, "asymmetry": 0.36, "isotope": "139La", "quadrupole_coupling_size_MHz": 52.2, "highest_NQR_line_MHz": 11.0}, "La2": {"Vzz_1e21_V_per_m2": -10.8, "asymmetry": 0.04, "isotope": "139La", "quadrupole_coupling_size_MHz": 53.6, "highest_NQR_line_MHz": 11.5}, "Au": {"Vzz_1e21_V_per_m2": 55.7, "asymmetry": 0.38, "Vzz_axis": "at 89° to its shortest bond (to P)", "isotope": "197Au", "quadrupole_coupling_size_MHz": 737, "highest_NQR_line_MHz": 377}, "P1": {"Vzz_1e21_V_per_m2": -4.82, "asymmetry": 0.8}, "P2": {"Vzz_1e21_V_per_m2": 8.79, "asymmetry": 0.72}, "O": {"Vzz_1e21_V_per_m2": 0.4, "asymmetry": 0.43, "isotope": "17O", "quadrupole_coupling_size_MHz": 0.251, "highest_NQR_line_MHz": 0.073}}}, "structure": {"cell": {"a": 15.455, "b": 4.282, "c": 10.1, "beta": 130.49}, "sites": [["La", "4i", 0.1323, 0, 0.4522], ["La", "4i", 0.1739, 0, 0.1147], ["Au", "4i", 0.4131, 0, 0.2024], ["P", "4i", 0.1456, 0, 0.7674], ["P", "4i", 0.4537, 0, 0.8585], ["O", "4i", 0.2767, 0, 0.4243]], "relaxed_in": "r²SCAN", "starting_structure": "a calculated one from the Materials Project"}, "ground_state": {"method": "r²SCAN", "program": "dft", "energy_above_hull_meV_per_atom": 0, "magnetic_order": "none"}, "notes_on_the_results": {"notes": ["By Löwdin's projections in the DFT code, Au's d orbitals hold 9.58 electrons, and dxy + dx²−y² − (dxz + dyz)/2 − dz² is −0.07, with z along the axis of Vzz. These counts move charge from anions to cations, so they compare only between sites with like neighbours, and to about 0.03 electron. A positive imbalance makes Vzz more positive, but uneven p orbitals, which aren't counted, often outweigh it.", "The gradient at Au is less sure than the known error says. Those of linear gold(I) were 11 to 38% too small, and those of square-planar gold(III) up to 1.9 mm/s off, most of all where the measured one is near zero.", "At La1, La2, P1, P2 and O, a coarser mesh of k-points may change the gradient by up to a quarter, or by 0.04 × 10²¹ V/m² where it is small.", "The remaining notes are on the crystal's structure and ground state.", "The ground state's bands, in r²SCAN, touch or overlap only slightly, and that functional can close a real gap."]}, "run_times": {"this_property": ["r²SCAN single point with electric field gradients (12 atoms, 800 k-points): 2.6 min on 4 vCPUs (Intel Xeon).", "r²SCAN single point with electric field gradients on a coarser k-mesh as a check (12 atoms, 375 k-points): 60 s on 4 vCPUs (Intel Xeon).", "r²SCAN single point (12 atoms, 375 k-points): 19 s on 16 vCPUs (Intel Xeon).", "Together these used 20 vCPU-minutes."]}}